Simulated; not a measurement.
{"formula": "CuPt2S4", "space_group": "P2/m", "property": "band gap under pressure", "method": {"name": "r²SCAN, from cells of slightly less and more volume with the shape and atoms relaxed, at 0 K", "program": "dft", "known_error": "In our tests of r²SCAN on nine mostly stiff crystals without moments, the gap's dE/d ln V was on average 1.0 eV from the measured one and its dE/dP 7 meV per GPa, though a soft crystal's error per GPa can be many times that."}, "notes": ["The slopes leave out spin–orbit coupling, which can change them.", "The remaining notes are on the crystal's structure and ground state.", "r²SCAN puts Cu's and Ag's filled d levels too high, so such a compound's gap is typically 0.6 to 1.1 eV too narrow, and can close."], "caution": "Some of these results are doubtful; see the notes after them.", "structure": {"cell": {"a": 6.23, "b": 6.931, "c": 6.417, "beta": 115.22}, "sites": [["Cu", "2m", 0.1612, 0, 0.3577], ["Pt", "1b", 0, 0.5, 0], ["Pt", "1h", 0.5, 0.5, 0.5], ["Pt", "2j", 0.5, 0.2484, 0], ["S", "2m", 0.2468, 0, 0.755], ["S", "2n", 0.2366, 0.5, 0.783], ["S", "4o", 0.2834, 0.2676, 0.2308]], "relaxed_in": "r²SCAN", "starting_structure": "a calculated one from the Materials Project"}, "values": {"gap_slope_with_pressure_meV_per_GPa": 11.5, "gap_slope_with_log_volume_eV": -1.15, "least_direct_gap_slope_with_log_volume_eV": 0.26, "hydrostatic_bulk_modulus_GPa": 100}, "ground_state": {"method": "r²SCAN", "program": "dft", "energy_above_hull_meV_per_atom": 0, "band_gap_eV": 0.26, "band_gap_with_spin_orbit_eV": 0.33, "magnetic_order": "none"}, "notes_on_the_results": {"notes": ["With 1% less and more volume (steps of 0.01 in ln V), and the shape and atoms relaxed, the pressure changes by +1.03 and −0.98 GPa, which is a bulk modulus of 100 GPa. Each 1% of volume changes a by 0.27%, b by 0.28% and c by 0.48%, and the angles too.", "The r²SCAN gap changes by +12 meV when squeezed and by −11 meV when stretched, so dE/d ln V is −1.15 eV and dE/dP is 11.5 meV per GPa.", "The least direct gap changes by −3 meV when squeezed and by +3 meV when stretched, so its dE/d ln V is 0.26 eV and its dE/dP is −2.6 meV per GPa.", "A slope of under 1 eV in the volume is within the method's error, so even its sign is unsure."]}, "run_times": {"this_property": ["r²SCAN relaxation in a fixed cell, 7 runs (14 atoms, 168 k-points): from 10 s (1 step) to 24 s (4 steps) on 16 vCPUs (AMD EPYC), summing to 2.0 min.", "r²SCAN single point with band energies, 3 runs (14 atoms, 90 k-points, bands at 182 k-points): 13 s each on 16 vCPUs (AMD EPYC), summing to 39 s.", "Together these used 42 vCPU-minutes."]}}